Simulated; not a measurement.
{"material": "amorphous Al₀.₆B₀.₄O₀.₃₃N₀.₇₈ on Si", "family": "amorphous insulators on silicon, germanium and other cubic channels", "design": {"channel": "Si", "host": "Al", "guest": "B", "share": 0.4, "nitrogen": 0.7}, "what": "one cell of amorphous Al₀.₆B₀.₄O₀.₃₃N₀.₇₈", "formula": "Al39B26N51O21", "method": "Quenched from the melt with the learned potential PET-MAD, which also gave the vibrations, and relaxed with its cell in r²SCAN (our DFT code). The gap with vibrations is from one snapshot, so its difference from the gap at rest is noisy. A gap is at Γ. It passes over one filled level for every 20 anions, and up to as many empty ones that are spread over fewer than ten atoms. The optical permittivity is from r²SCAN in VASP.", "check_against_measurements": {"summary": "This method failed its check, against internal photoemission from one group on 12 channels and photoemission from seven groups on silicon. Between channels, a change in the insulator's conduction edge over the channel's valence edge was 0.68 eV off (root mean square), where 0.5 was allowed and predicting no change gives 0.70. A change of insulator was 0.69 eV off for electrons, against 0.64, and 0.87 for holes, against 0.92. Without silica, both were about twice as far off as predicting no change. Against internal photoemission, the conduction edges of insulators other than silica lay 0.5 eV too low on silicon, on average, and 0.5 eV too high on germanium. Barriers for holes were 0.7 eV too high on average, and Al₂O₃'s and HfO₂'s on silicon 0.9 to 2.3 eV too high. Nine of the alloy channels weren't compared, SiGe among them. The channel's gap, which the barrier for electrons subtracts, is unchecked, as are the density, the permittivity and the bonds.", "properties": {}}, "caveats": ["By our own rule, a cell is partly crystallised if its cations' strongest Bragg peak is over half a perfect crystal's. Glassy ones have 0.15 to 0.4 of it, and some lie between.", "The hybrid's gaps of these glasses can miss those of real films by about 2 eV either way. Silica's is 9.9 eV against a measured 8.9 (Afanas'ev and Stesmans, 2000)."], "quench_ps": 14.4, "partly_crystallised": false, "density_g_cm3": 2.637, "optical_permittivity_zz": 3.545, "gap_ev": {"r2scan": 3.543, "hse06": 4.379, "dielectric_dependent_pbe0": 5.392, "dielectric_dependent_pbe0_with_vibrations": 5.156}, "cations": {"Al": {"anions_around": 4.128, "median_bond_angstrom": 1.877}, "B": {"anions_around": 3.0, "median_bond_angstrom": 1.446}}, "largest_force_left_ev_angstrom": 0.049, "structure_from_learned_potential": {"lattice_angstrom": [[11.488, 0.0, 0.0], [0.0, 11.488, 0.0], [0.0, 0.0, 11.488]], "sites_fractional": [["Al", 0.6301, 0.2052, 0.5538], ["O", 0.827, 0.566, 0.2617], ["N", 0.4188, 0.4552, 0.0428], ["Al", 0.8597, 0.6451, 0.0026], ["N", 0.827, 0.1804, 0.0112], ["O", 0.4325, 0.174, 0.3005], ["N", 0.0891, 0.166, 0.1636], ["N", 0.0641, 0.5898, 0.4092], ["Al", 0.1289, 0.1895, 0.5622], ["Al", 0.6827, 0.6732, 0.8214], ["N", 0.0511, 0.6084, 0.6994], ["O", 0.0897, 0.8876, 0.7498], ["O", 0.3496, 0.1578, 0.844], ["N", 0.8166, 0.2759, 0.2669], ["Al", 0.1297, 0.0648, 0.2787], ["N", 0.7885, 0.7414, 0.1011], ["N", 0.8672, 0.9356, 0.5245], ["Al", 0.1572, 0.1825, 0.0119], ["B", 0.4631, 0.2856, 0.3764], ["O", 0.2593, 0.8692, 0.6241], ["N", 0.7933, 0.4039, 0.0459], ["N", 0.297, 0.108, 0.0449], ["Al", 0.8898, 0.4513, 0.1681], ["Al", 0.8878, 0.9395, 0.3572], ["B", 0.0849, 0.6149, 0.1063], ["Al", 0.4017, 0.2585, 0.6452], ["Al", 0.7335, 0.6934, 0.2383], ["Al", 0.9954, 0.4343, 0.702], ["N", 0.4443, 0.9944, 0.1407], ["B", 0.9945, 0.5984, 0.816], ["Al", 0.1809, 0.6553, 0.3118], ["O", 0.4725, 0.2167, 0.9937], ["Al", 0.0316, 0.6697, 0.5508], ["O", 0.332, 0.6066, 0.2688], ["B", 0.7132, 0.9152, 0.2766], ["N", 0.2196, 0.8148, 0.3765], ["Al", 0.2789, 0.4686, 0.9733], ["B", 0.8653, 0.2988, 0.0366], ["N", 0.2796, 0.5157, 0.8212], ["Al", 0.0496, 0.0496, 0.7543], ["B", 0.2633, 0.7915, 0.8895], ["N", 0.6529, 0.5784, 0.7], ["Al", 0.5395, 0.5925, 0.583], ["Al", 0.8464, 0.883, 0.0955], ["B", 0.3487, 0.8613, 0.7165], ["B", 0.6106, 0.5355, 0.3348], ["B", 0.345, 0.6215, 0.5675], ["N", 0.5953, 0.3519, 0.6131], ["O", 0.19, 0.336, 0.9813], ["N", 0.0199, 0.3485, 0.2886], ["B", 0.3234, 0.0135, 0.1211], ["Al", 0.4262, 0.4836, 0.1996], ["Al", 0.2124, 0.6245, 0.7323], ["N", 0.0427, 0.941, 0.3389], ["N", 0.9466, 0.6977, 0.8785], ["N", 0.0318, 0.06, 0.5968], ["N", 0.7844, 0.1828, 0.5713], ["B", 0.9884, 0.9525, 0.55], ["N", 0.1329, 0.1321, 0.8558], ["N", 0.3934, 0.9977, 0.4892], ["B", 0.2372, 0.1603, 0.7867], ["Al", 0.4863, 0.1472, 0.1566], ["B", 0.0371, 0.2745, 0.1839], ["O", 0.6067, 0.4514, 0.2461], ["O", 0.5991, 0.9269, 0.2626], ["N", 0.9786, 0.3314, 0.0832], ["N", 0.3769, 0.2758, 0.4826], ["B", 0.3732, 0.1537, 0.9583], ["B", 0.6785, 0.9443, 0.9016], ["Al", 0.6789, 0.4116, 0.7346], ["Al", 0.6569, 0.1917, 0.9779], ["B", 0.1421, 0.8671, 0.6406], ["N", 0.88, 0.4127, 0.4328], ["B", 0.4388, 0.0228, 0.5998], ["B", 0.4846, 0.9191, 0.2284], ["N", 0.4053, 0.8428, 0.2891], ["O", 0.6723, 0.7925, 0.6082], ["O", 0.2305, 0.649, 0.5805], ["Al", 0.8905, 0.0461, 0.9455], ["N", 0.0393, 0.3266, 0.5794], ["N", 0.6463, 0.3622, 0.8916], ["N", 0.6192, 0.0536, 0.8942], ["N", 0.0693, 0.8453, 0.5372], ["O", 0.2222, 0.4241, 0.4381], ["N", 0.4024, 0.3875, 0.3212], ["N", 0.5065, 0.1303, 0.631], ["N", 0.9878, 0.926, 0.0219], ["B", 0.9009, 0.337, 0.3339], ["N", 0.6674, 0.8344, 0.8243], ["Al", 0.7696, 0.5444, 0.5841], ["Al", 0.8268, 0.0517, 0.6379], ["Al", 0.4459, 0.6929, 0.3352], ["Al", 0.7848, 0.1463, 0.1747], ["O", 0.6874, 0.9838, 0.6784], ["N", 0.9968, 0.4786, 0.855], ["Al", 0.7829, 0.796, 0.5033], ["N", 0.4002, 0.5322, 0.6356], ["O", 0.4254, 0.3689, 0.7783], ["N", 0.769, 0.8215, 0.3439], ["N", 0.8054, 0.9918, 0.2245], ["Al", 0.0602, 0.4265, 0.985], ["Al", 0.35, 0.8458, 0.4801], ["N", 0.32, 0.7642, 0.7916], ["Al", 0.0725, 0.4169, 0.4348], ["N", 0.2504, 0.1915, 0.6683], ["N", 0.6336, 0.1983, 0.1465], ["N", 0.8626, 0.658, 0.5189], ["N", 0.2334, 0.9527, 0.1948], ["Al", 0.8724, 0.3124, 0.5609], ["O", 0.1609, 0.5417, 0.0472], ["N", 0.6265, 0.51, 0.4619], ["O", 0.1861, 0.1345, 0.409], ["Al", 0.9054, 0.5672, 0.3922], ["Al", 0.1206, 0.8568, 0.1091], ["O", 0.7716, 0.948, 0.978], ["N", 0.4258, 0.6973, 0.5003], ["Al", 0.5538, 0.0404, 0.754], ["O", 0.9705, 0.5657, 0.0869], ["O", 0.7292, 0.5688, 0.932], ["B", 0.7195, 0.4442, 0.9581], ["N", 0.4377, 0.9414, 0.7012], ["B", 0.6744, 0.8652, 0.7017], ["B", 0.6033, 0.3877, 0.4956], ["B", 0.1106, 0.8682, 0.4123], ["B", 0.3223, 0.3727, 0.4146], ["Al", 0.6608, 0.3084, 0.266], ["B", 0.3665, 0.4748, 0.7445], ["N", 0.5909, 0.2868, 0.4107], ["B", 0.2847, 0.8697, 0.2784], ["Al", 0.3413, 0.1304, 0.4227], ["N", 0.108, 0.7104, 0.1775], ["N", 0.8322, 0.4246, 0.6723], ["N", 0.1838, 0.8132, 0.9672], ["O", 0.899, 0.0403, 0.7909], ["Al", 0.4874, 0.3682, 0.9291], ["N", 0.5885, 0.6499, 0.2915], ["Al", 0.0371, 0.827, 0.8951]]}, "structure_after_r2scan": {"lattice_angstrom": [[11.815, -0.257, 0.078], [-0.257, 11.297, -0.204], [0.078, -0.204, 11.258]], "sites_fractional": [["Al", 0.6303, 0.2105, 0.5571], ["O", 0.8406, 0.5697, 0.2593], ["N", 0.4245, 0.4635, 0.0409], ["Al", 0.8626, 0.625, 0.007], ["N", 0.8301, 0.176, 0.0121], ["O", 0.4304, 0.1857, 0.2949], ["N", 0.086, 0.1695, 0.1707], ["N", 0.066, 0.5873, 0.417], ["Al", 0.1279, 0.1912, 0.558], ["Al", 0.7418, 0.6758, 0.8211], ["N", 0.0577, 0.6161, 0.6997], ["O", 0.0782, 0.8916, 0.7512], ["O", 0.3332, 0.1816, 0.8477], ["N", 0.8182, 0.2504, 0.2804], ["Al", 0.1259, 0.064, 0.2793], ["N", 0.785, 0.7266, 0.0971], ["N", 0.8628, 0.925, 0.5257], ["Al", 0.1536, 0.1827, 0.0163], ["B", 0.4699, 0.2974, 0.3776], ["O", 0.2479, 0.8737, 0.6269], ["N", 0.8069, 0.402, 0.0493], ["N", 0.2851, 0.1011, 0.0394], ["Al", 0.9073, 0.4551, 0.1688], ["Al", 0.8783, 0.9284, 0.3549], ["B", 0.0971, 0.6188, 0.1064], ["Al", 0.3934, 0.2634, 0.6524], ["Al", 0.7233, 0.6724, 0.232], ["Al", 0.0034, 0.4324, 0.6998], ["N", 0.4367, 0.9965, 0.1342], ["B", 0.9925, 0.599, 0.812], ["Al", 0.1848, 0.6559, 0.3199], ["O", 0.463, 0.2155, 0.9999], ["Al", 0.0199, 0.6741, 0.5545], ["O", 0.3263, 0.6102, 0.2731], ["B", 0.7004, 0.9013, 0.2725], ["N", 0.2141, 0.8237, 0.3798], ["Al", 0.2876, 0.4704, 0.9724], ["B", 0.8725, 0.296, 0.0383], ["N", 0.2876, 0.5178, 0.8175], ["Al", 0.0383, 0.0526, 0.7513], ["B", 0.2405, 0.7902, 0.8923], ["N", 0.6863, 0.5781, 0.7037], ["Al", 0.5718, 0.6171, 0.5991], ["Al", 0.8381, 0.8734, 0.0928], ["B", 0.3353, 0.8699, 0.7193], ["B", 0.6055, 0.5251, 0.3332], ["B", 0.3683, 0.6354, 0.575], ["N", 0.6247, 0.3628, 0.6156], ["O", 0.1946, 0.3371, 0.9848], ["N", 0.0054, 0.3601, 0.2913], ["B", 0.3179, 0.0147, 0.1189], ["Al", 0.4322, 0.5058, 0.2], ["Al", 0.2167, 0.6221, 0.7307], ["N", 0.0336, 0.9355, 0.3367], ["N", 0.9162, 0.6919, 0.8635], ["N", 0.0281, 0.0618, 0.5923], ["N", 0.7781, 0.1739, 0.5708], ["B", 0.9819, 0.9508, 0.5478], ["N", 0.1212, 0.1398, 0.8554], ["N", 0.3859, 0.0111, 0.4901], ["B", 0.2248, 0.1738, 0.7884], ["Al", 0.4898, 0.1496, 0.1515], ["B", 0.0324, 0.2768, 0.1876], ["O", 0.6472, 0.445, 0.2508], ["O", 0.5918, 0.9138, 0.2438], ["N", 0.9857, 0.33, 0.0807], ["N", 0.3811, 0.2898, 0.485], ["B", 0.3606, 0.16, 0.9605], ["B", 0.6819, 0.94, 0.8959], ["Al", 0.6975, 0.4183, 0.7474], ["Al", 0.6681, 0.1893, 0.976], ["B", 0.1334, 0.8697, 0.6414], ["N", 0.8579, 0.413, 0.4411], ["B", 0.4314, 0.0342, 0.6026], ["B", 0.4761, 0.9183, 0.2183], ["N", 0.3963, 0.8455, 0.2835], ["O", 0.6539, 0.7731, 0.5975], ["O", 0.2523, 0.635, 0.5812], ["Al", 0.8875, 0.0404, 0.9458], ["N", 0.0408, 0.3287, 0.5677], ["N", 0.6508, 0.3485, 0.9016], ["N", 0.6264, 0.0499, 0.8887], ["N", 0.0619, 0.8453, 0.5369], ["O", 0.2283, 0.4186, 0.4117], ["N", 0.4242, 0.4061, 0.3253], ["N", 0.5037, 0.1421, 0.6406], ["N", 0.978, 0.9233, 0.0222], ["B", 0.8887, 0.3339, 0.3412], ["N", 0.6772, 0.8289, 0.817], ["Al", 0.779, 0.5166, 0.5723], ["Al", 0.8117, 0.0421, 0.6372], ["Al", 0.4432, 0.7, 0.3383], ["Al", 0.7802, 0.1331, 0.1738], ["O", 0.6695, 0.9717, 0.6627], ["N", 0.0105, 0.484, 0.8563], ["Al", 0.7758, 0.7807, 0.5006], ["N", 0.4311, 0.5615, 0.6502], ["O", 0.4389, 0.3817, 0.7764], ["N", 0.7493, 0.808, 0.3426], ["N", 0.7967, 0.9793, 0.2259], ["Al", 0.0717, 0.4263, 0.9832], ["Al", 0.3435, 0.8547, 0.4815], ["N", 0.3057, 0.7755, 0.7973], ["Al", 0.0853, 0.4204, 0.4322], ["N", 0.2425, 0.2022, 0.6682], ["N", 0.6379, 0.1913, 0.1443], ["N", 0.8635, 0.6543, 0.5209], ["N", 0.2294, 0.9539, 0.195], ["Al", 0.8736, 0.3029, 0.564], ["O", 0.1713, 0.5432, 0.051], ["N", 0.6252, 0.5221, 0.4629], ["O", 0.188, 0.1369, 0.409], ["Al", 0.9107, 0.5629, 0.3923], ["Al", 0.1097, 0.855, 0.1136], ["O", 0.7665, 0.944, 0.9811], ["N", 0.4296, 0.7201, 0.5002], ["Al", 0.5524, 0.0388, 0.7514], ["O", 0.984, 0.5701, 0.0807], ["O", 0.7379, 0.5531, 0.9334], ["B", 0.7262, 0.4335, 0.9669], ["N", 0.4269, 0.9484, 0.702], ["B", 0.6627, 0.8529, 0.695], ["B", 0.6116, 0.3972, 0.4995], ["B", 0.1039, 0.8683, 0.4105], ["B", 0.3342, 0.3839, 0.4096], ["Al", 0.6724, 0.2989, 0.2739], ["B", 0.3856, 0.4925, 0.748], ["N", 0.5912, 0.2891, 0.4146], ["B", 0.2791, 0.8713, 0.2768], ["Al", 0.3405, 0.1408, 0.4186], ["N", 0.1148, 0.7122, 0.1874], ["N", 0.8476, 0.4161, 0.6838], ["N", 0.1531, 0.7942, 0.9648], ["O", 0.8904, 0.0328, 0.7871], ["Al", 0.4931, 0.3668, 0.9318], ["N", 0.5635, 0.6259, 0.2689], ["Al", 0.0191, 0.8232, 0.89]]}, "run_times": ["r²SCAN and HSE06 on the channel's crystal in our DFT code (8 atoms): 26 s on 16 vCPUs (Intel Xeon).", "melt, quench and vibrations of the glass with PET-MAD, 6 runs (137 atoms): 3,500 to 3,659 s each on 4 vCPUs (AMD EPYC).", "r²SCAN relaxation of the glass in our DFT code, 6 runs (137 atoms): 143 to 413 s each on 16 vCPUs (AMD EPYC, Intel Xeon).", "levels of the glass in our DFT code, once with HSE06 and twice with dielectric-dependent PBE0, 6 runs (137 atoms): 150 to 351 s each on 16 vCPUs (AMD EPYC, Intel Xeon).", "melt and quench of the insulator on the channel with PET-MAD, 10 runs (258 atoms): 602 to 1,133 s each on 16 vCPUs (AMD EPYC, Intel Xeon).", "r²SCAN relaxation of the stack in our DFT code, 10 runs (258 atoms): 82 to 277 s each on 16 vCPUs (AMD EPYC, Intel Xeon)."]}